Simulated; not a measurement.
{"formula": "Sc2InGa", "space_group": "P4/mmm", "property": "a calculation that gave no result", "of": {"calculation": "magnetocrystalline anisotropy", "settings": {"functional": "r2SCAN", "self-consistent": false}}, "method": {"name": "magnetocrystalline anisotropy, for the crystal as relaxed in r²SCAN", "program": "dft"}, "notes": ["The remaining notes are on the crystal's structure and ground state.", "r²SCAN can give a metal moments that are too large, or that the real one lacks, and can choose the wrong order."], "structure": {"cell": {"a": 3.126, "c": 8.359}, "sites": [["Sc", "2g", 0, 0, 0.2702], ["In", "1c", 0.5, 0.5, 0], ["Ga", "1d", 0.5, 0.5, 0.5]], "relaxed_in": "r²SCAN", "starting_structure": "a calculated one from the Alexandria database"}, "ground_state": {"method": "r²SCAN", "program": "dft", "energy_above_hull_meV_per_atom": 28, "magnetic_order": "antiferromagnetic"}, "notes_on_the_results": {"notes": ["The anisotropy is not settled, since the spins' response to spin–orbit coupling could not be solved."]}, "run_times": {"this_calculation": ["r²SCAN single point with force-theorem magnetic anisotropy, stopped by an error (4 atoms, 432 k-points, spin-polarised): 16 s on 16 vCPUs (AMD EPYC)."]}}